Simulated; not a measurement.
{"material": "amorphous Mo₇₂Ti₁₆Nb₁₂", "nominal_atomic_percent": {"Mo": 72.0, "Nb": 12.0, "Ti": 16.0}, "how_its_cells_were_made": "The learned potential PET-MAD-S 1.6 cooled 6 melts of about 100 atoms (starting temperature 2100 to 2500 K) at 17 to 180 K/ps, with its pressure corrected to DFT's, to 45% of their starting temperature, and then to 300 K in a few ps. VASP, in r²SCAN at one k-point, without spin, then relaxed each glass's atoms and volume at 0 K. So fast a quench leaves more disorder than a real glass has, and the composition may really crystallise or unmix.", "cell": "Number 4 of 6. One cell's values scatter about the glass's.", "atoms_in_the_cell": {"Mo": 72, "Nb": 12, "Ti": 16}, "structure": {"method": "A learned potential's quench, relaxed in r²SCAN by VASP.", "cubic_cell_side_angstrom": 11.793, "positions_angstrom": {"Mo": [[8.97, 11.75, 1.35], [6.09, 7.62, 8.09], [3.86, 4.48, 3.21], [3.96, 9.2, 8.93], [8.13, 6.01, 7.26], [0.38, 11.79, 7.87], [11.22, 1.7, 1.49], [9.8, 11.32, 6.53], [3.67, 6.92, 6.83], [4.99, 11.19, 7.46], [4.0, 11.22, 4.89], [2.4, 5.96, 4.69], [7.16, 2.49, 9.7], [0.89, 7.67, 6.13], [5.68, 4.89, 8.27], [10.14, 6.93, 5.91], [10.33, 4.06, 6.63], [10.21, 8.72, 1.48], [4.12, 3.81, 6.21], [4.17, 8.81, 1.61], [3.94, 1.88, 4.04], [2.67, 10.94, 2.71], [9.82, 0.2, 3.87], [10.04, 4.39, 1.84], [4.6, 0.25, 1.55], [1.05, 1.15, 3.65], [11.36, 8.16, 10.54], [8.57, 1.77, 5.42], [1.28, 9.09, 1.01], [7.02, 6.55, 10.24], [5.41, 8.42, 11.0], [9.07, 7.7, 8.94], [11.12, 6.05, 8.48], [7.48, 0.42, 7.89], [10.97, 3.98, 11.02], [2.54, 7.63, 11.25], [9.32, 2.28, 11.46], [1.8, 5.13, 7.35], [1.47, 3.36, 5.32], [6.31, 3.28, 4.37], [5.54, 4.12, 10.77], [5.77, 5.66, 5.63], [5.5, 11.71, 10.21], [8.34, 0.04, 10.55], [4.04, 1.94, 11.17], [5.74, 1.3, 5.86], [6.87, 5.27, 2.88], [11.58, 5.43, 4.26], [8.2, 9.69, 2.81], [5.64, 9.77, 3.39], [3.96, 6.24, 9.66], [11.47, 1.5, 6.04], [8.24, 9.17, 6.98], [1.66, 7.61, 8.63], [7.8, 4.56, 0.38], [11.45, 1.01, 10.25], [6.54, 10.46, 0.65], [3.09, 4.64, 0.26], [8.55, 9.08, 11.37], [7.29, 10.73, 5.27], [3.05, 3.65, 9.12], [2.7, 2.13, 1.84], [10.75, 2.88, 4.05], [9.62, 6.45, 11.43], [9.62, 1.75, 8.32], [1.43, 2.78, 11.23], [11.65, 10.71, 2.59], [5.02, 6.09, 0.78], [2.47, 9.91, 7.07], [11.24, 9.06, 7.56], [9.96, 9.23, 4.75], [1.49, 0.24, 0.47]], "Nb": [[6.76, 1.54, 0.39], [1.06, 4.06, 2.35], [4.91, 2.0, 8.33], [2.79, 8.66, 4.24], [0.33, 3.03, 8.47], [1.1, 10.09, 9.86], [3.48, 10.48, 11.47], [8.97, 4.49, 9.27], [8.41, 2.58, 2.52], [9.47, 6.78, 2.98], [7.11, 7.57, 1.46], [0.02, 6.35, 1.06]], "Ti": [[9.9, 10.49, 9.14], [7.31, 3.32, 7.04], [8.68, 4.69, 4.76], [7.48, 7.61, 4.81], [1.17, 5.41, 10.27], [6.69, 0.6, 3.26], [7.04, 9.76, 9.32], [10.92, 10.75, 11.77], [5.37, 3.23, 1.67], [0.66, 10.63, 5.25], [4.9, 7.1, 3.57], [2.49, 6.66, 2.1], [5.17, 8.9, 6.04], [2.59, 0.54, 9.3], [0.25, 8.02, 3.53], [2.63, 1.23, 6.53]]}}, "density": {"method": "The volume that VASP's r²SCAN gave after the learned potential's quench.", "known_error": "Against 31 measured amorphous metals it was 3% high on average, and its root-mean-square error in a change was 9%.", "g_per_cm3": 8.9}, "resistivity": {"method": "Calculated by the Kubo–Greenwood formula, in r²SCAN without spin, by our plane-wave PAW DFT code, at 500 eV on a shifted 3×3×3 mesh. The formula's delta function is broadened to a half-width of 0.1 eV at 1/e of its height. The conductivity is averaged over the axes. The structure is VASP's relaxed one, with no thermal motion, so the temperature enters only by the Fermi function. Spin–orbit coupling, localisation beyond the cell, and a real sample's impurities, voids and surfaces are left out.", "known_error": "It narrowly missed our bar on 93 measured amorphous metals with under 40% of Mn, Fe and Co. It was about 10% low on average, and the root-mean-square error of the logarithm was 26% (32% among films), against 53% for one constant. By a split made afterwards, the 71 that are based on transition metals give 21% against 28%, with 83% of clearly different pairs in the right order, where our bar is 85%. All ten that measure over 300 µΩ cm came out at 0.4 to 0.7 of that. Only one of the 93 held nitrogen, and none was a boride or phosphide of an early transition metal.", "cautions": ["Some of these results are doubtful; see the notes after them."], "at_300_k_microohm_cm": 100.0, "at_other_broadenings_microohm_cm": {"0.05 eV": 98.3, "0.2 eV": 101.0, "0.4 eV": 102.0}, "notes_on_the_results": {"cautions": ["In this cell, Bragg reflections are stronger than in most of our glasses, and such partial order can lower the resistivity.", "Among the checked alloys that were calculated at 100 to 200 µΩ cm, one constant did as well as this method (22%), so a small difference from another such alloy may not be real."]}}, "density_of_states": {"method": "Our sums over the same levels, in r²SCAN without spin, by our plane-wave PAW DFT code, each broadened by exp(−x²/s²) with s = 0.15 eV, and counting both spins.", "known_error": "It wasn't checked against measurements. A measured Sommerfeld coefficient is larger than the bare one, by the electrons' coupling to vibrations and spins.", "at_the_fermi_level_per_ev_and_atom": 0.91}, "run_times": ["r²SCAN ground state and Kubo–Greenwood sums in our DFT code (100 atoms): 337 s on 16 vCPUs (AMD EPYC)."]}